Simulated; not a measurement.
{"formula": "Cu2SiS3", "space_group": "Cmc2_1", "property": "core-level binding energy in X-ray photoemission", "of": {"line": "S 2p3/2"}, "method": {"name": "HSE06 without the valence electrons' spin–orbit coupling, with a core electron taken out of one atom in a supercell of 48 atoms, and the valence electrons relaxed (ΔSCF)", "program": "dft", "known_error": "In our tests without moments, this calculation in HSE06 missed 25 measured lines of B to Ti by 0.45 eV on average, mostly on the low side."}, "notes": ["The hole leaves the supercell charged. The DFT code adds 0.27 eV for its periodic images, with the electrons' permittivity of 7.5 to 8.3 that it gives in r²SCAN.", "Counted from the valence band's top, an energy tells as much of that top as of the atom's charge, and a spectrum that is counted from the Fermi level would lie higher.", "The sites of S are numbered as the structure lists them, and a value without a site is the mean over its atoms.", "The energies are the calculation's own, with no measured line to set their scale. In the supercell, the DFT code's search for a lower state of the electrons was off. Satellites, vibrations and surfaces are left out.", "The remaining notes are on the crystal's structure and ground state.", "r²SCAN puts Cu's and Ag's filled d levels too high, so such a compound's gap is typically 0.6 to 1.1 eV too narrow, and can close."], "values": {"binding_energy_from_the_valence_band_top_eV": 161.79, "binding_energy_from_the_valence_band_top_by_site_eV": {"S1": 162.4, "S2": 161.49}, "counted_from": "the valence band's top"}, "structure": {"cell": {"a": 10.912, "b": 6.351, "c": 6.043}, "sites": [["Cu", "8b", 0.1614, 0.1638, 0], ["Si", "4a", 0, 0.3309, 0.471], ["S", "4a", 0, 0.3448, 0.8429], ["S", "8b", 0.1616, 0.177, 0.375]], "relaxed_in": "r²SCAN", "starting_structure": "a calculated one from the Materials Project"}, "ground_state": {"method": "r²SCAN", "program": "dft", "energy_above_hull_meV_per_atom": 8, "magnetic_order": "none"}, "notes_on_the_results": {"notes": ["The same calculation in plain r²SCAN gives a mean of 164.48 eV. Part of that difference is the core's own, and alike in all of the element's crystals.", "The energies include +0.14 eV, by which a finer search of the k-points moves their zero in the ground state's own functional."]}, "run_times": {"this_property": ["HSE06 single point (12 atoms, 32 k-points): 19 s on 16 vCPUs (AMD EPYC).", "r²SCAN DFPT permittivity and Born charges with their ground state (12 atoms, 96 k-points, further k-points of its own for the field's response): 28 s on 16 vCPUs (AMD EPYC).", "pydefect, image-charge correction: 2 s on 4 vCPUs (AMD EPYC).", "HSE06 ΔSCF core-level binding energy from a ground state and a spin-polarised core-hole run, 2 runs (48 atoms, 8 k-points): 15 to 21 min each on 32 vCPUs (AMD EPYC).", "r²SCAN single point (12 atoms, 32 k-points): 10 s on 4 vCPUs (AMD EPYC).", "r²SCAN ΔSCF core-level binding energy from a ground state and a spin-polarised core-hole run, 2 runs (48 atoms, 8 k-points): 71 to 72 s each on 16 vCPUs (AMD EPYC).", "Together these used 20 vCPU-hours."]}}